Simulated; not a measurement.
{"formula": "AlN", "space_group": "P6_3mc", "property": "electric field gradients and quadrupole couplings", "method": {"name": "r²SCAN", "program": "dft", "known_error": "In our tests on 74 crystals, 83 quadrupole couplings of various elements lay typically 10% from the measured ones, and within 25% four times in five, though small ones can be far off."}, "notes": ["The gradients are for atoms at rest. Vzz is the tensor's principal value of largest size. A coupling is the size of eQVzz/h, for the isotope's tabulated quadrupole moment Q (Stone, IAEA, INDC(NDS)-0833, 2021). A site's number counts its element's sites in the structure's order.", "The remaining notes are on the crystal's structure and ground state.", "A crystal with this formula and space group has been made, but this one began from another, predicted structure, and needn't have the same arrangement of atoms.", "The gap in r²SCAN is typically 20 to 30% too narrow, by our tests."], "values": {"sites": {"Al1": {"Vzz_1e21_V_per_m2": 0.45, "asymmetry": 0.0, "Vzz_axis": "along c (towards a neighbouring N)", "isotope": "27Al", "quadrupole_coupling_size_MHz": 1.59, "highest_NQR_line_MHz": 0.476}, "Al2": {"Vzz_1e21_V_per_m2": 0.0}, "N1": {"Vzz_1e21_V_per_m2": 0.111, "asymmetry": 0.0, "isotope": "14N", "quadrupole_coupling_size_MHz": 0.055, "highest_NQR_line_MHz": 0.041}, "N2": {"Vzz_1e21_V_per_m2": -0.088, "asymmetry": 0.0, "isotope": "14N", "quadrupole_coupling_size_MHz": 0.043, "highest_NQR_line_MHz": 0.032}}}, "structure": {"cell": {"a": 3.097, "c": 10.034}, "sites": [["Al", "2a", 0, 0, 0], ["Al", "2b", "1/3", "2/3", 0.2489], ["N", "2a", 0, 0, 0.3105], ["N", "2b", "1/3", "2/3", 0.0605]], "relaxed_in": "r²SCAN", "starting_structure": "a calculated one from the Open Quantum Materials Database"}, "ground_state": {"method": "r²SCAN", "program": "dft", "energy_above_hull_meV_per_atom": 13, "magnetic_order": "none"}, "notes_on_the_results": {"notes": ["By Löwdin's projections, Al1's p orbital along the axis of Vzz holds 0.44 electrons, and the two across it 0.45 each on average. These counts move charge from anions to cations, so they compare only between sites with like neighbours, and to about 0.03 electron. In our tests an imbalance of under 0.2 electron followed the gradient poorly.", "At Al2, Vzz is under 0.005 in size, and is counted as zero.", "The remaining notes are on the crystal's structure and ground state.", "The crystal lies 13 meV per atom above another structure of this formula, a measured one (COD 9008860) in space group P6_3mc too but with its atoms arranged differently."]}, "run_times": {"this_property": ["r²SCAN single point with electric field gradients (8 atoms, 576 k-points): 4 s on 4 vCPUs (AMD EPYC).", "r²SCAN single point (8 atoms, 576 k-points): 5 s on 4 vCPUs (AMD EPYC).", "Together these used 36 vCPU-seconds."]}}